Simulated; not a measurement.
{"formula": "Ca2Ir2ZnAl3", "space_group": "Cm", "property": "relaxed structure and formation energy", "method": {"name": "r²SCAN", "program": "our DFT code", "known_error": "On alloys and other crystals with few anions or none in our tests, it missed measured formation enthalpies by 0.05 eV per atom and volumes by 1.5% on average. Its competing phases and elements may have used any of our builds. Put on one zero, their energies agreed within 0.13 meV per atom in nine of ten, but about one magnetic run in fifty ended in another state."}, "notes": ["A learned potential took the relaxation's first steps, and DFT finished it. No distortion of lower symmetry was looked for, except any that an order of spins or orbitals brings, so the crystal may be unstable against one.", "The values with spin–orbit coupling rest on a further run, with no atom moved. All the others leave it out. In our tests on six compounds, our DFT code and VASP differed by 0.01 eV per atom on average in the coupling's effect on the formation energy.", "The hull is built from a list of measured and predicted phases of these elements, in the same method. Most of those were relaxed by a learned potential and then loosely by DFT, which in a few left the potential's cell as it was.", "In our tests the cohesive energies of 22 transition metals missed by 0.4 eV per atom on average, and a compound carries its elements' errors in proportion.", "The states at the Fermi level are averaged over about 0.1 eV.", "A label such as Ca1 counts that element's sites, in the structure's order.", "The formation energy is relative to fcc Ca, fcc Ir, hcp Zn and fcc Al.", "Our list of phases has no other structure of this formula, so none was compared."], "values": {"formation_energy_eV_per_atom": -0.669, "energy_above_hull_meV_per_atom": 57, "cohesive_energy_eV_per_atom": 4.5, "band_gap_eV": 0.0, "states_at_fermi_level_per_eV_per_atom": 0.47, "unenhanced_sommerfeld_coefficient_mJ_per_K2_per_mol_of_atoms": 1.12, "density_g_per_cm3": 6.37, "volume_Å3_per_atom": 19.91, "magnetic_order": "none", "formation_energy_with_spin_orbit_eV_per_atom": -0.658, "band_gap_with_spin_orbit_eV": 0.0, "states_at_fermi_level_with_spin_orbit_per_eV_per_atom": 0.48, "dimensions_of_bonding": 3, "is_polar": true, "nearest_neighbours_Å": {"Ir–Al": 2.49, "Ir–Zn": 2.57, "Ca–Ir": 2.9}, "neighbours": {"Ca1": "3 Ir (1 at 2.90 and 2 at 3.19 Å), 8 Al at 3.16 to 3.53 Å, 2 Zn at 3.27 Å and 2 Ca at 3.78 and 3.82 Å", "Ca2": "3 Ir (1 at 2.95 and 2 at 3.15 Å), 7 Al (1 at 3.20, 4 at 3.30 and 2 at 3.49 Å), 3 Zn (1 at 3.28 and 2 at 3.41 Å) and 2 Ca at 3.78 and 3.82 Å", "Ir1": "5 Al (2 at 2.52 and 3 at 2.53 Å), 1 Zn at 2.57 Å and 3 Ca (1 at 2.90 and 2 at 3.19 Å)", "Ir2": "4 Al (1 at 2.49, 2 at 2.50 and 1 at 2.51 Å), 2 Zn at 2.59 Å and 3 Ca (1 at 2.95 and 2 at 3.15 Å)", "Zn": "3 Ir (1 at 2.57 and 2 at 2.59 Å), 3 Al (1 at 2.75 and 2 at 2.78 Å) and 5 Ca (2 at 3.27, 1 at 3.28 and 2 at 3.41 Å)", "Al1": "3 Ir (2 at 2.50 and 1 at 2.53 Å), 1 Zn at 2.75 Å, 2 Al at 2.82 Å and 5 Ca (1 at 3.20, 2 at 3.29 and 2 at 3.49 Å)", "Al2": "3 Ir (1 at 2.49 and 2 at 2.52 Å), 3 Al (1 at 2.75 and 2 at 2.82 Å) and 5 Ca (1 at 3.23, 2 at 3.30 and 2 at 3.44 Å)", "Al3": "3 Ir (1 at 2.51 and 2 at 2.53 Å), 1 Al at 2.75 Å, 2 Zn at 2.78 Å and 5 Ca (1 at 3.16, 2 at 3.30 and 2 at 3.53 Å)"}, "lowest_mixture_of_other_formulas": [{"formula": "Ca6Ir7Al16", "space_group": "Fm-3m", "share_of_atoms": 0.403, "formation_energy_eV_per_atom": -0.821, "structure_is_by_analogy": true}, {"formula": "CaIrAl", "space_group": "P4/nmm", "share_of_atoms": 0.312, "formation_energy_eV_per_atom": -0.751, "structure_is_from": "our own calculations"}, {"formula": "CaZn2", "space_group": "Imma", "share_of_atoms": 0.188, "formation_energy_eV_per_atom": -0.318, "structure_is_from": "the Materials Project"}, {"formula": "IrAl", "space_group": "Pm-3m", "share_of_atoms": 0.097, "formation_energy_eV_per_atom": -1.037, "structure_is_from": "the Materials Project"}], "energy_above_that_mixture_meV_per_atom": 57}, "structure": {"cell": {"a": 10.654, "b": 4.138, "c": 7.226, "beta": 90.29}, "sites": [["Ca", "2a", 0, 0, 0], ["Ca", "2a", 0.111, 0, 0.4975], ["Ir", "2a", 0.2718, 0, -0.0005], ["Ir", "2a", 0.8341, 0, 0.5094], ["Zn", "2a", 0.3905, 0, 0.3099], ["Al", "2a", 0.3825, 0, 0.69], ["Al", "2a", 0.724, 0, 0.8124], ["Al", "2a", 0.7344, 0, 0.1932]], "relaxed_in": "r²SCAN", "before_relaxation": {"source": "a calculated one from the Open Quantum Materials Database", "space_group": "Cm", "cell": {"a": 10.609, "b": 4.093, "c": 7.341, "beta": 90.22}, "sites": [["Ca", "2a", 0, 0, 0], ["Ca", "2a", 0.1144, 0, 0.4988], ["Ir", "2a", 0.2739, 0, 0.0004], ["Ir", "2a", 0.8353, 0, 0.5109], ["Zn", "2a", 0.4015, 0, 0.3067], ["Al", "2a", 0.3897, 0, 0.6934], ["Al", "2a", 0.7196, 0, 0.8106], ["Al", "2a", 0.7297, 0, 0.1971]]}}, "notes_on_the_results": {"notes": ["No lower state came from starting with parallel or opposed spins."]}, "run_times": {"relaxation_and_ground_state": ["The learned potential PET-MAD, first guess at the structure, which DFT may not use (8 atoms): 28 s on 4 vCPUs (Intel Xeon).", "Our DFT code, r²SCAN single point, 9 runs (8 atoms): from 11 s (225 k-points, light settings) to 31 s (225 k-points, spin-polarised, light settings) on 4 vCPUs (AMD EPYC), summing to 2.9 min.", "Our DFT code, r²SCAN single point, 5 runs: from 11 s (8 atoms, 540 k-points) to 19 s (16 atoms, 120 k-points, spin-polarised, light settings) on 16 vCPUs (AMD EPYC), summing to 75 s.", "Our DFT code, r²SCAN relaxation, 2 runs (8 atoms): 14 s (240 k-points, 7 steps) and 18 s (540 k-points, 5 steps) on 16 vCPUs (AMD EPYC).", "Our DFT code, r²SCAN single point with band energies (8 atoms, 288 k-points, bands at 377 k-points): 14 s on 16 vCPUs (AMD EPYC).", "Our DFT code, r²SCAN single point with density of states (8 atoms, 108 k-points, 864-point k-mesh for the density of states): 9 s on 16 vCPUs (AMD EPYC).", "Our DFT code, r²SCAN+SOC single point with density of states (8 atoms, 108 k-points, 864-point k-mesh for the density of states): 35 s on 16 vCPUs (AMD EPYC).", "Together these used 57 vCPU-minutes."]}}